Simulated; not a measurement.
{"formula": "La2ZrO5", "space_group": "Pnma", "property": "large polarons", "method": {"name": "r²SCAN, by Fröhlich's model and Feynman's solution of it, from the band masses, the Born charges and the vibrations at Γ", "program": "dft", "known_error": "In our tests on six simple semiconductors and halides, the electrons' coupling lay within 20% of the value that follows from measurements in five (listed by Devreese, arXiv:cond-mat/0004497) and was half of it in CuCl (whose measured phonon we took from memory), and holes, edges of d or f bands and compounds of Pb, Bi or Po weren't tested."}, "notes": ["Masses are in electron masses, at the polar phonons' energy from each band edge, and α is the Fröhlich coupling. The model leaves out short-range forces, which can trap a carrier whatever its α.", "Here k is in the reciprocal vectors of the cell that is given.", "The remaining notes are on the crystal's structure and ground state.", "The gap in r²SCAN is typically 20 to 30% too narrow, by our tests."], "structure": {"cell": {"a": 7.765, "b": 3.907, "c": 16.525}, "sites": [["La", "4c", 0.1159, 0.25, 0.0832], ["La", "4c", 0.1322, 0.25, 0.7433], ["Zr", "4c", 0.1236, 0.25, 0.4289], ["O", "4c", 0.2882, 0.25, 0.3323], ["O", "4c", 0.3516, 0.25, 0.4986], ["O", "4c", 0.3922, 0.25, 0.6738], ["O", "4c", 0.4059, 0.25, 0.9671], ["O", "4c", 0.413, 0.25, 0.1518]], "relaxed_in": "r²SCAN", "starting_structure": "a calculated one from the Alexandria database"}, "values": {"electron_frohlich_coupling": null, "electron_polaron_binding_meV": null, "electron_polaron_mass_m_e": null, "hole_frohlich_coupling": null, "hole_polaron_binding_meV": null, "hole_polaron_mass_m_e": null, "mean_longitudinal_polar_phonon_meV": 64}, "ground_state": {"method": "r²SCAN", "program": "dft", "energy_above_hull_meV_per_atom": 20, "magnetic_order": "none"}, "notes_on_the_results": {"notes": ["ε∞ is 4.25 and ε₀ is 24.6, and 1/ε∞ − 1/ε₀, as a mean over directions, is 0.194. The longitudinal polar modes that screen most lie between 39 and 82 meV.", "Electrons, at the zone-boundary point k = (0, 0.5, 0.5): the conductivity mass is 1.6, and α uses ⟨√m⟩² = 3.5, over 2 bands. Summed over the polar modes, α is 5.42, and with a mean phonon of 65 meV the length √(ħ/2mω) is 4.1 Å. The polaron is bound by 380 meV, and its mass is 7.8. The bands' mixing, which is left out, would make the polaron heavier. By direction and band, the masses run from about 1.4 to 62 or more, so one mass stands for them only roughly. So heavy a carrier, with so short a length, may really be a small polaron, which this model doesn't describe. None of these numbers for the electrons counts as a value, since their band is so far from a parabola that the fitted conductivity mass may be far too light, and since in r²SCAN another valley at Γ, or a flat stretch of the band, lies within 0.05 eV of their edge, and the model leaves that out.", "Holes, at Γ: the conductivity mass is 2.0, and α uses ⟨√m⟩² = 3.8. Summed over the polar modes, α is 5.63, and with a mean phonon of 65 meV the length √(ħ/2mω) is 3.9 Å. The polaron is bound by 402 meV, and its mass is 12. By direction and band, the masses run from about 2.5 to 7.8 or more, so one mass stands for them only roughly. The polaron's binding and mass are unsure, since so strongly coupled a carrier may well trap itself and hop, which a large polaron's model doesn't describe. None of these numbers for the holes counts as a value, since their band is so far from a parabola that the fitted conductivity mass may be far too light."]}, "run_times": {"this_property": ["r²SCAN DFPT Γ-point phonons, permittivity and Born charges with their ground state (32 atoms, 16 k-points, further k-points of its own for the field's response): 2.6 min on 16 vCPUs (AMD EPYC).", "r²SCAN single point with band energies, 2 runs (32 atoms, 16 k-points, bands at 56 k-points): 24 to 35 s each on 16 vCPUs (AMD EPYC).", "r²SCAN single point with band energies, 5 runs (32 atoms, 16 k-points): from 21 s to 39 s (both of those: bands at 4 k-points) on 4 vCPUs (AMD EPYC), summing to 2.2 min.", "Together these used 66 vCPU-minutes."]}}